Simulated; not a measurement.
{"formula": "Mg3Rh2Au", "space_group": "Cmmm", "property": "orbital make-up of the electronic states", "method": {"name": "r²SCAN, with Löwdin's projections of the states", "program": "our DFT code", "known_error": "In our tests on 61 crystals, our DFT code and VASP agreed within 0.05 eV on a centre and 1 point on a share nine times in ten, but another choice of orbitals often changes a share by 10 to 60% of itself, and typically moves a centre by 0.1 eV, or by 0.3 for an early metal's d and 0.7 for a metal's p."}, "notes": ["Our DFT code projects the states on free atoms' orbitals, made orthogonal by Löwdin's method, and our own script averages over energy, so counts and shares are approximate.", "A shell's centre is the mean energy of the middle 80% of its filled states, over all its element's atoms, and its marks are the means around their 10% and 90% points. Its count includes its share of the bonds, so a formally empty shell has one too.", "Energies are from the Fermi level, and states are counted down to −12 eV. A shell may have gaps between its marks, so its centre is a mean and needn't be a level. Weight in a distant band can pull a mark far out, and the centre too.", "Densities of states are of both spins, and are converged to about 5%, except beside narrow peaks and in dips. Those at the Fermi level are averaged over about 0.1 eV, so beside a steep edge they take in its tail.", "These states are calculated without spin–orbit coupling, which would split Au 5d."], "caution": "Some of these results are doubtful; see the notes after them.", "values": {"filled_shells": {"Rh 4d": {"electrons_per_atom": 8.9, "centre_eV": -1.88, "lower_mark_eV": -3.4, "upper_mark_eV": -0.9}, "Au 5d": {"electrons_per_atom": 9.8, "centre_eV": -5.18, "lower_mark_eV": -5.9, "upper_mark_eV": -3.6}}, "states_at_the_fermi_level_per_eV_per_atom": 0.23, "mean_states_per_eV_per_atom_in_ranges_from_the_fermi_level": {"−1.5 to 0 eV": 0.93, "−0.3 to 0 eV": 0.3, "0 to 0.3 eV": 0.19, "0 to 1.5 eV": 0.3}, "shares_at_the_fermi_level_percent": {"Rh 4d": 43, "Au 5d": 2, "the rest": 55}, "states_at_the_fermi_level_per_eV_per_atom_of_its_element": {"Rh 4d": 0.29, "Au 5d": 0.028}}, "structure": {"cell": {"a": 4.365, "b": 13.074, "c": 3.245}, "sites": [["Mg", "2a", 0, 0, 0], ["Mg", "4i", 0, 0.3256, 0], ["Rh", "4j", 0, 0.1621, 0.5], ["Au", "2c", 0.5, 0, 0.5]], "relaxed_in": "r²SCAN", "starting_structure": "a calculated one from the Alexandria database"}, "ground_state": {"method": "r²SCAN", "program": "our DFT code", "energy_above_hull_meV_per_atom": 0, "magnetic_order": "none"}, "notes_on_the_results": {"notes": ["Within 1.5 eV of the Fermi level the density of states, per eV and atom and averaged over about 0.1 eV, is highest (1.80) at −1.40 eV. Within 1.5 eV of the Fermi level it is lowest (0.18) at +0.25 eV.", "The rest of the states lies in shells that aren't named, such as most elements' outer s, or in no orbital, as between the atoms. At the Fermi level it is so large that the named shells are a poor description. Most metals' empty p shells aren't projected on, so their neighbours' counts and shares take in part of that weight."]}, "run_times": {"this_property": ["Our DFT code, r²SCAN single point with density of states (6 atoms, 891 k-points, 5,120-point k-mesh for the density of states): 24 s on 16 vCPUs (AMD EPYC)."]}}